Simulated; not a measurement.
{"formula": "Ca2YSbO6", "space_group": "Pc", "property": "relaxed structure and formation energy", "method": {"name": "r²SCAN", "program": "dft", "known_error": "On oxides and halides in our tests, it missed measured formation enthalpies by 0.07 eV per atom and volumes by 1% on average. Its competing phases and elements may have used any of our builds. Put on one zero, their energies agreed within 0.13 meV per atom in nine of ten, but about one magnetic run in fifty ended in another state."}, "notes": ["A learned potential took the relaxation's first steps, and DFT finished it. No distortion of lower symmetry was looked for, except any that an order of spins or orbitals brings, so the crystal may be unstable against one.", "The values with spin–orbit coupling rest on a further run, with no atom moved. All the others leave it out.", "The hull is built from a list of measured and predicted phases of these elements, in the same method. Most of those were relaxed by a learned potential and then loosely by DFT, which in a few left the potential's cell as it was.", "In our tests the cohesive energies of 22 transition metals missed by 0.4 eV per atom on average, and a compound carries its elements' errors in proportion.", "A label such as Ca1 counts that element's sites, in the structure's order.", "The formation energy is relative to fcc Ca, hcp Y (ferromagnetic in r²SCAN, unlike the real metal; the moments lower that metal by about 40 meV per Y atom), rhombohedral Sb and O₂ molecules.", "The gap in r²SCAN is typically 20 to 30% too narrow, by our tests."], "structure": {"cell": {"a": 5.541, "b": 5.836, "c": 9.735, "beta": 124.14}, "sites": [["Ca", "2a", 0, 0.198, 0], ["Ca", "2a", 0.2304, 0.245, 0.7466], ["Y", "2a", 0.4531, 0.3133, 0.4886], ["Sb", "2a", 0.7325, 0.2456, 0.2478], ["O", "2a", 0.0873, 0.0751, 0.3083], ["O", "2a", 0.393, 0.4288, 0.1975], ["O", "2a", 0.5012, 0.046, 0.6716], ["O", "2a", 0.6217, 0.318, 0.0194], ["O", "2a", 0.8208, 0.1857, 0.4749], ["O", "2a", 0.9948, 0.4793, 0.8285]], "relaxed_in": "r²SCAN", "before_relaxation": {"source": "a guess, made by putting other elements into another crystal's structure, and relaxing or resizing it with learned potentials", "space_group": "Pc", "cell": {"a": 5.556, "b": 5.81, "c": 9.788, "beta": 124.39}, "sites": [["Ca", "2a", 0, 0.1977, 0], ["Ca", "2a", 0.2312, 0.2439, 0.7481], ["Y", "2a", 0.4537, 0.3142, 0.4929], ["Sb", "2a", 0.7325, 0.247, 0.2484], ["O", "2a", 0.088, 0.0749, 0.311], ["O", "2a", 0.3925, 0.4352, 0.1925], ["O", "2a", 0.4988, 0.0443, 0.6724], ["O", "2a", 0.6243, 0.3167, 0.02], ["O", "2a", 0.8186, 0.1882, 0.4749], ["O", "2a", 0.9946, 0.4765, 0.828]]}}, "values": {"formation_energy_eV_per_atom": -2.932, "energy_above_hull_meV_per_atom": 13, "cohesive_energy_eV_per_atom": 5.72, "band_gap_eV": 4.73, "gap_is_direct": false, "least_direct_gap_eV": 4.96, "density_g_per_cm3": 4.93, "volume_Å3_per_atom": 13.03, "magnetic_order": "none", "formation_energy_with_spin_orbit_eV_per_atom": -2.928, "band_gap_with_spin_orbit_eV": 4.73, "least_direct_gap_with_spin_orbit_eV": 4.96, "dimensions_of_bonding": 3, "is_polar": true, "nearest_neighbours_Å": {"Sb–O": 1.97, "Ca–O": 2.24, "Y–O": 2.24}, "neighbours": {"Ca1": "8 O (4 at 2.32 to 2.41 and 4 at 2.70 to 2.95 Å) [1 more O at 3.42 Å]", "Ca2": "6 O at 2.24 to 2.35 Å [CaO₆ octahedron, angles 81 to 98°]", "Y": "7 O at 2.24 to 2.75 Å [1 more O at 3.12 Å]", "Sb": "6 O at 1.97 to 2.01 Å [SbO₆ octahedron, angles 85 to 94°]", "O1 and O3": "1 Sb at 1.98 to 2.01 Å, 3 Ca (1 at 2.24 to 2.32 and 2 at 2.70 to 2.95 Å) and 1 Y at 2.26 to 2.27 Å", "O2": "1 Sb at 1.97 Å, 2 Ca at 2.27 and 2.36 Å and 2 Y at 2.70 and 2.75 Å", "O4, O5 and O6": "1 Sb at 1.99 to 2.01 Å, 1 Y at 2.24 to 2.43 Å and 2 Ca at 2.32 to 2.41 Å"}, "shortest_distances_of_other_pairs_Å": {"Ca–Y": 3.23, "Ca–Ca": 3.26, "Ca–Sb": 3.29, "Y–Sb": 3.32}, "lowest_mixture_of_other_formulas": [{"formula": "Ca2Sb2O7", "space_group": "Imma", "share_of_atoms": 0.367, "formation_energy_eV_per_atom": -2.36, "structure_is_from": "the Materials Project"}, {"formula": "Y3SbO7", "space_group": "Cmcm", "share_of_atoms": 0.367, "formation_energy_eV_per_atom": -3.247, "structure_is_from": "the Materials Project"}, {"formula": "CaO", "space_group": "Fm-3m", "share_of_atoms": 0.267, "formation_energy_eV_per_atom": -3.219, "structure_is_from": "the Materials Project"}], "energy_above_that_mixture_meV_per_atom": -18}, "notes_on_the_results": {"notes": ["Through its 8 O, Ca1 shares faces with 1 Ca and 1 Sb, edges with 2 Ca, 3 Y and 2 Sb, and corners with 5 Ca, 3 Y and 1 Sb. Through its 6 O, Ca2 shares faces with 1 Ca and 1 Y, edges with 2 Ca and 1 Y, and corners with 1 Ca (Ca–O–Ca 111°), 2 Y and 6 Sb. Through its 7 O, Y shares a face with 1 Ca, edges with 4 Ca and 3 Sb, and corners with 5 Ca, 2 Y and 1 Sb. Through its 6 O, Sb shares a face with 1 Ca, edges with 2 Ca and 3 Y, and corners with 7 Ca and 1 Y.", "The crystal lies 13 meV per atom above another structure of this formula, one from our own calculations in space group P2_1/c. That structure has a formation energy of −2.945 eV per atom and 13.1 Å³ per atom, and is listed with 20 atoms in its primitive cell. On its own mesh of k-points, that structure's gap is 4.7 eV in r²SCAN.", "The relaxed crystal is itself among the listed phases, one built by analogy with a form of Ca₂LaSbO₆.", "No moments survive from a start with parallel spins.", "The band gap is indirect, from the zone-boundary point k = (0.5, 0, 0) to Γ. The least direct gap lies at Γ. Here k is in the reciprocal axes of the conventional cell."]}, "run_times": {"relaxation_and_ground_state": ["The learned potential PET-MAD, first guess at the structure, which DFT may not use (20 atoms): 15 s on 4 vCPUs (AMD EPYC).", "r²SCAN single point, 2 runs (20 atoms): 11 s (24 k-points) and 28 s (36 k-points, spin-polarised) on 4 vCPUs (AMD EPYC).", "r²SCAN single point (20 atoms, 150 k-points): 15 s on 16 vCPUs (AMD EPYC).", "r²SCAN relaxation (20 atoms, 36 k-points, 6 steps): 12 s on 16 vCPUs (AMD EPYC).", "r²SCAN single point with band energies (20 atoms, 36 k-points, bands at 97 k-points): 19 s on 16 vCPUs (AMD EPYC).", "r²SCAN single point with band energies (20 atoms, 36 k-points, bands at 20 k-points): 22 s on 4 vCPUs (AMD EPYC).", "r²SCAN+SOC single point with band energies (20 atoms, 24 k-points, bands at 14 k-points): 19 s on 16 vCPUs (AMD EPYC).", "Together these used 22 vCPU-minutes."]}}